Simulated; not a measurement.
{"formula": "LaHPo", "space_group": "P-6m2", "property": "point defect", "of": {"defect": "Po vacancy"}, "method": {"name": "DD-RSH-CAM supercell at one k-point, with the atoms held where r²SCAN left them after a search in PBEsol, and corrected for its size", "program": "VASP 6.6.1, with our DFT code for the band gap and the permittivities, and pydefect 0.10.1 for the correction", "known_error": "Seven anion vacancies' levels were 0.2 eV from measured ones on average."}, "notes": ["Charges from +2 to 0 were calculated, in a supercell of 48 atoms whose images lie 11.4 Å apart. There, at one mean-value k-point, away from Γ, VASP relaxed five defect structures with PBEsol, and then, with r²SCAN, the best at each charge that the defect held. A relaxation stops, often at its first step in the second functional, once it is predicted to gain under 4 meV more in the first or 8 meV in the second, and that gain is counted. One that runs out of steps may have up to 50 meV left. The size correction (after Kumagai and Oba) uses a static permittivity of 14.4 to 16.9 by axis.", "The remaining notes are on the crystal's structure and ground state.", "Nearly all the compounds of Po from which the hull is built are copies of like elements' compounds, so a missing competing phase is likelier than usual.", "Without spin–orbit coupling, the gap in r²SCAN of a compound of Pb, Bi or Po can be far wider than the real one, as it is in PbTe and Bi₂Te₃.", "With spin–orbit coupling a gap in r²SCAN is usually too narrow, so it needn't be nearer the real one than the gap without."], "caution": "Some of these results are doubtful; see the notes after them.", "values": {"host_band_gap_eV": 2.31, "stable_charges": [2, 1, 0], "further_charges_may_be_stable": true, "transition_levels": [{"charges": "+2/+1", "above_valence_band_eV": 1.0, "below_conduction_band_eV": 1.31}, {"charges": "+1/0", "above_valence_band_eV": 1.72, "below_conduction_band_eV": 0.59}]}, "structure": {"cell": {"a": 4.294, "c": 4.568}, "sites": [["La", "1a", 0, 0, 0], ["H", "1c", "1/3", "2/3", 0], ["Po", "1f", "2/3", "1/3", 0.5]], "relaxed_in": "r²SCAN", "starting_structure": "a guess, made by putting other elements into another crystal's structure, with its cell estimated from like compounds, by learned potentials and a fit to DFT's volumes"}, "ground_state": {"method": "r²SCAN", "program": "our DFT code", "energy_above_hull_meV_per_atom": 0, "magnetic_order": "none"}, "notes_on_the_results": {"notes": ["VASP then ran DD-RSH-CAM on three of the defect's structures and on the perfect cell, with the atoms held. Those are the states that were stable in r²SCAN or might become so, and the hybrid hasn't tested any other charge. The valence-band top is the perfect cell's highest level, moved by r²SCAN's step from its k-point to the true top, and the gap of 2.3 eV is DD-RSH-CAM's by our DFT code. These values leave out spin–orbit coupling, which narrows the ground state's gap by 0.59 eV. DD-RSH-CAM's share of exact exchange falls from 100% at short range to 10% at long range, which is the inverse of the crystal's electronic permittivity, and is half way between at 0.4 Å.", "As the Fermi level rises through the gap, the defect's charge goes from +2 to +1, then 0. (+2/+1) lies 1.00 eV above the valence-band top and 1.31 eV below the conduction-band bottom. (+1/0) lies 1.72 eV above the valence-band top and 0.59 eV below the conduction-band bottom. No negative state was found to be stable in the gap.", "Counting from the valence-band top, the study from r²SCAN's energies, in HSE06's gap of 2.2 eV, has (+2/+1) at 1.02 eV; (+1/0) at 1.79 eV. That puts (+2/+1) 1.21 eV and (+1/0) 0.44 eV below HSE06's conduction-band bottom.", "At a charge of +2, its 6 nearest La (at first 3.37 Å away) move about 0.1 Å outwards, and its 6 nearest H (at first 3.37 Å away) move about 0.1 Å inwards. At a charge of +1, with one unpaired electron and 79% of the atoms' spin on six La, its 6 nearest La (at first 3.37 Å away) move about 0.05 Å outwards, and its 6 nearest H (at first 3.37 Å away) move about 0.05 Å inwards. At a charge of 0, its 6 nearest La (at first 3.37 Å away) move by under 0.05 Å on average, and its 6 nearest H (at first 3.37 Å away) move about 0.05 Å inwards.", "Much of the conduction-band bottom lies on La, whose 4f levels r²SCAN misplaces, so the defect's levels are less sure than usual. No run was made at a negative charge, since the search stops where PBEsol shows no level of the defect's own for more electrons, so such a state isn't ruled out."]}, "run_times": {"this_property": ["Our DFT code, r²SCAN DFPT permittivity and Born charges with their ground state (3 atoms, 294 k-points, 384-point k-mesh for the field's response in a reduced basis, 1,440-point k-mesh for the sum of the electric susceptibility): 98 s on 4 vCPUs (Intel Xeon).", "Our DFT code, RPA@r²SCAN dielectric matrix at one q-point with its ground state (3 atoms, 2×2×2 k-mesh, 655 empty bands, 150 eV screening cutoff): 9 s on 4 vCPUs (Intel Xeon).", "Our DFT code, DD-RSH-CAM single point (3 atoms, 135 k-points): 18 s on 16 vCPUs (Intel Xeon).", "Our DFT code, DD-RSH-CAM's screened stand-in single point with band energies (3 atoms, 135 k-points, bands at 4 k-points): 26 s on 16 vCPUs (Intel Xeon).", "Our DFT code, r²SCAN single point (3 atoms, 135 k-points): 2 s on 4 vCPUs (Intel Xeon).", "Our DFT code, HSE06 single point with band energies (3 atoms, 135 k-points, bands at 4 k-points): 14 s on 16 vCPUs (AMD EPYC).", "Our DFT code, r²SCAN single point with band energies (3 atoms, 7×7×7 k-mesh, bands at 4 k-points): 3 s on 4 vCPUs (AMD EPYC).", "Our DFT code, r²SCAN DFPT Γ-point phonons, permittivity and Born charges with their ground state (3 atoms, 294 k-points, 384-point k-mesh for the field's response in a reduced basis, 1,440-point k-mesh for the sum of the electric susceptibility): 73 s on 4 vCPUs (AMD EPYC).", "pydefect, finite-size charge corrections, 7 runs: 2 to 3 s each on 4 vCPUs (AMD EPYC), summing to 17 s.", "Its runs, timed or not, include those on the perfect crystal, and the semilocal search for the defect's structures."]}}